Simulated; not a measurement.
{"formula": "BiIn3Se6", "space_group": "P2_1/m", "property": "relaxed structure and formation energy", "method": {"name": "r²SCAN+rVV10", "program": "dft", "known_error": "On compounds with a large volume per atom in our tests, it missed measured formation enthalpies by 0.06 eV per atom and volumes by 1.7% on average. Its competing phases and elements may have used any of our builds. Put on one zero, their energies agreed within 0.13 meV per atom in nine of ten, but about one magnetic run in fifty ended in another state."}, "notes": ["DFT took every step of the relaxation. No distortion of lower symmetry was looked for, except any that an order of spins or orbitals brings, so the crystal may be unstable against one.", "The values with spin–orbit coupling rest on a further run, with no atom moved. All the others leave it out. In our tests on four compounds of Pb, formation energies lay 0.12 eV per atom below measured enthalpies on average without the coupling, and 0.03 below with it.", "The hull is built from a list of measured and predicted phases of these elements, in the same method. Most of those were relaxed by a learned potential and then loosely by DFT, which in a few left the potential's cell as it was.", "Without spin–orbit coupling, which lowers free atoms of Tl, Pb, Bi and Po, the cohesive energy is too high.", "A label such as In1 counts that element's sites, in the structure's order.", "The formation energy is relative to rhombohedral Bi, fcc In and trigonal Se.", "Our list of phases has no other structure of this formula, so none was compared.", "Without spin–orbit coupling, the gap in r²SCAN+rVV10 of a compound of Pb, Bi or Po can be far wider than the real one, as it is in PbTe and Bi₂Te₃.", "With spin–orbit coupling a gap in r²SCAN+rVV10 is usually too narrow, so it needn't be nearer the real one than the gap without."], "caution": "Some of these results are doubtful; see the notes after them.", "structure": {"cell": {"a": 13.11, "b": 4.032, "c": 13.149, "beta": 129.74}, "sites": [["Bi", "2e", 0.094, 0.25, 0.1842], ["In", "2e", 0.2736, 0.25, 0.9852], ["In", "2e", 0.4843, 0.25, 0.6125], ["In", "2e", 0.8822, 0.25, 0.3496], ["Se", "2e", 0.0244, 0.25, 0.7631], ["Se", "2e", 0.1506, 0.25, 0.5423], ["Se", "2e", 0.4872, 0.25, 0.2368], ["Se", "2e", 0.6632, 0.25, 0.5798], ["Se", "2e", 0.6634, 0.25, 0.099], ["Se", "2e", 0.8465, 0.25, 0.9381]], "relaxed_in": "r²SCAN+rVV10", "before_relaxation": {"source": "a calculated one from the Alexandria database", "space_group": "P2_1/m", "cell": {"a": 11.776, "b": 4.008, "c": 13.234, "beta": 115.48}, "sites": [["Bi", "2e", 0.2275, 0.25, 0.2466], ["In", "2e", 0.2146, 0.25, 0.9509], ["In", "2e", 0.4535, 0.25, 0.6479], ["In", "2e", 0.8382, 0.25, 0.2988], ["Se", "2e", 0.019, 0.25, 0.7405], ["Se", "2e", 0.2083, 0.25, 0.579], ["Se", "2e", 0.4437, 0.25, 0.2067], ["Se", "2e", 0.6394, 0.25, 0.5827], ["Se", "2e", 0.6542, 0.25, 0.0938], ["Se", "2e", 0.8644, 0.25, 0.9426]]}}, "values": {"formation_energy_eV_per_atom": -0.602, "energy_above_hull_meV_per_atom": 13, "cohesive_energy_eV_per_atom": 3.27, "band_gap_eV": 1.35, "gap_is_direct": false, "least_direct_gap_eV": 1.38, "density_g_per_cm3": 6.38, "volume_Å3_per_atom": 26.72, "magnetic_order": "none", "formation_energy_with_spin_orbit_eV_per_atom": -0.575, "band_gap_with_spin_orbit_eV": 1.13, "least_direct_gap_with_spin_orbit_eV": 1.17, "dimensions_of_bonding": 3, "is_polar": false, "nearest_neighbours_Å": {"In–Se": 2.63, "Bi–Se": 2.75}, "neighbours": {"Bi": "7 Se (5 at 2.75 to 2.98 and 2 at 3.35 Å)", "In1": "6 Se (4 at 2.63 to 2.67 and 2 at 3.10 Å)", "In2": "5 Se (1 at 2.64, 2 at 2.68 and 2 at 2.82 Å) [distorted InSe₅ square pyramid]", "In3": "6 Se (4 at 2.65 to 2.72 and 2 at 3.18 Å)", "Se1": "3 In (1 at 2.65 and 2 at 3.18 Å) and 2 Bi at 2.89 Å", "Se2, Se3 and Se5": "3 In at 2.63 to 2.72 Å", "Se4": "3 In (1 at 2.64 and 2 at 2.82 Å) and 2 Bi at 3.35 Å", "Se6": "3 Bi (1 at 2.75 and 2 at 2.98 Å) and 2 In at 3.10 Å"}, "shortest_distances_of_other_pairs_Å": {"In–In": 3.69}, "lowest_mixture_of_other_formulas": [{"formula": "In2Se3", "space_group": "I4_1/amd", "share_of_atoms": 0.75, "formation_energy_eV_per_atom": -0.674, "structure_is_by_analogy": true}, {"formula": "Bi2Se3", "space_group": "R-3m", "share_of_atoms": 0.25, "formation_energy_eV_per_atom": -0.439, "structure_is_from": "the Materials Project"}], "energy_above_that_mixture_meV_per_atom": 13}, "notes_on_the_results": {"notes": ["The crystal's relaxation moved far from the starting structure.", "Through its 7 Se, Bi shares faces with 2 Bi, edges with 2 Bi and 5 In, and corners with 8 In. Through its 6 Se, In1 shares edges with 3 Bi and 4 In, and corners with 2 Bi and 2 In (In–Se–In 118°). Through its 5 Se, In2 shares edges with 1 Bi and 4 In, and corners with 4 Bi and 2 In (In–Se–In 118°). Through its 6 Se, In3 shares edges with 1 Bi and 6 In, and corners with 2 Bi.", "The crystal's strongest bonds, judged by their lengths, formed chains before its relaxation, and now form a three-dimensional network. A bond that joins them, In–Se, has shortened from 4.34 to 2.72 Å.", "Started from a learned potential's guess instead, DFT relaxes the crystal into another form, which isn't clearly lower.", "No moments survive from a start with parallel spins.", "The band gap is indirect, from a point near k = (0, 0.05, 0) to a point near k = (0.05, 0, 0.2). At their nearest, the two edges' k-points lie 0.16 Å⁻¹ apart. The least direct gap lies at a point near k = (0.05, 0, 0.18). Here k is in the reciprocal axes of the conventional cell.", "Its band edges weren't searched for again with spin–orbit coupling, so its gap with that may be too wide."]}, "run_times": {"relaxation_and_ground_state": ["The learned potential PET-MAD, first guess at the structure, which DFT may not use (20 atoms): 13 s on 4 vCPUs (AMD EPYC).", "r²SCAN+rVV10 single point, 3 runs (20 atoms): from 12 s (18 k-points, spin-polarised) to 20 s (80 k-points) on 16 vCPUs (AMD EPYC), summing to 45 s.", "r²SCAN+rVV10 single point (20 atoms, 15 k-points): 15 s on 4 vCPUs (AMD EPYC).", "r²SCAN+rVV10 relaxation, 5 runs (20 atoms): from 7 s (15 k-points, 2 steps) to 49 s (40 k-points, 13 steps) on 16 vCPUs (AMD EPYC), summing to 2.0 min.", "r²SCAN+rVV10 single point with band energies, 3 runs (20 atoms, 18 k-points): from 12 s (bands at 28 k-points) to 20 s (bands at 60 k-points) on 16 vCPUs (AMD EPYC), summing to 48 s.", "r²SCAN+rVV10+SOC single point with band energies (20 atoms, 15 k-points, bands at 14 k-points): 36 s on 16 vCPUs (AMD EPYC).", "Together these used 69 vCPU-minutes."]}}